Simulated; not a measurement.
{"material": "amorphous Zr₅₇Si₃₅Al₈", "family": "amorphous metals", "design": {"base": "Zr", "second": "Si", "second_percent": 35, "third": "Al", "third_percent": 8, "fourth": null, "fourth_percent": 0}, "nominal_atomic_percent": {"Al": 8.0, "Si": 35.0, "Zr": 57.0}, "method": "One cell of this glass, which learned potentials quenched from the melt and DFT then relaxed. One cell's values scatter about the glass's. So fast a quench leaves more disorder than a real glass has, and the composition may really crystallise or unmix. VASP then calculated the cells in r²SCAN at one k-point, without spin. A cell counts as relaxed if no force is over 0.15 eV/Å. For the moduli, our DFT code relaxed the atoms of this cell further, to a tolerance of 0.01 eV/Å, in r²SCAN at one k-point, at VASP's volume and with spin treated as in VASP. No atom moved by more than 0.04 Å. Our DFT code then relaxed the atoms again under each of six strains, at ±1%. A cell gives no moduli if an atom then moves by over 0.15 Å. One k-point is coarse for a metal, so a finer mesh could move the moduli either way. The moduli are Voigt's averages, an upper bound. Neighbours are counted within the mean of their solid-angle shells, and their means are over the atoms. The mean bond length averages each kind of bond's median. The formation energy is from the elements' crystals and molecules, whose runs had their own cutoff and k-meshes, with no correction.", "check_against_measurements": {"summary": "Against measurements on amorphous metals, this method's mean error, and its root-mean-square error in a change, were: density 3% high and 9% (31 cases); Young's modulus 9% low and 17% (58 cases, and 2 with no value). Over amorphous materials of all sorts, they were 1% high and 2% for 50 bond lengths, and 1% high and 13% for 53 coordination numbers. No formation energy or thermal conductivity was compared. Magnetisations were compared almost only for alloys rich in Fe, Co and Ni. The spins start parallel, so a dilute alloy can keep a moment here and really be no ferromagnet, as Co₄₅Y₅₅ did, with 0.12 T. Moduli for which DFT relaxed the atoms under strain, as here, weren't compared with measurements. In those that were, a learned potential proposed how the atoms shift, which relaxes them less fully, and so gives stiffer values. So this record's method is probably further below measured moduli, on average, than that comparison shows.", "properties": {"density": {"bar": "missed, with an error in a change of 9%, against a bar of 5.5% and 80% for predicting no change", "least_change_taken_as_resolved": "10%"}, "Young's modulus": {"bar": "unchecked", "least_change_taken_as_resolved": "22%"}}}, "atoms_in_the_cell": {"Al": 8, "Si": 35, "Zr": 57}, "density_g_per_cm3": 5.517, "youngs_modulus_gpa": 124.743, "mean_coordination": 11.64, "mean_bond_length_angstrom": 3.002, "formation_energy_ev_per_atom": -0.584, "bulk_modulus_gpa": 118.914, "shear_modulus_gpa": 47.067, "failures": [], "structure_from_the_learned_potential": {"cubic_cell_side_angstrom": 12.446, "positions_angstrom": {"Al": [[7.735, 4.242, 6.293], [7.836, 0.43, 7.96], [2.621, 1.646, 0.653], [3.694, 7.245, 12.014], [2.378, 5.567, 7.026], [12.114, 11.977, 11.483], [10.885, 0.785, 9.634], [11.869, 6.365, 2.643]], "Si": [[9.578, 5.93, 4.031], [8.376, 9.929, 3.389], [9.958, 7.363, 0.28], [2.411, 0.13, 8.186], [4.727, 0.237, 0.597], [5.91, 6.89, 4.53], [1.909, 6.064, 2.796], [10.957, 10.985, 1.092], [7.835, 8.832, 8.039], [11.57, 3.336, 6.234], [1.463, 3.21, 6.161], [8.435, 4.09, 10.215], [5.244, 3.023, 5.916], [1.977, 9.198, 11.057], [10.282, 11.65, 7.757], [0.165, 8.172, 9.649], [10.298, 2.27, 1.669], [2.22, 2.213, 2.924], [8.443, 1.418, 10.195], [11.196, 7.808, 5.375], [0.035, 11.209, 3.298], [7.977, 2.008, 2.64], [8.768, 8.09, 10.421], [9.972, 0.755, 5.817], [3.14, 8.93, 2.376], [3.941, 10.493, 5.083], [0.445, 4.558, 11.476], [5.567, 4.352, 0.77], [4.275, 0.728, 9.438], [2.632, 3.979, 10.342], [6.39, 10.625, 8.577], [12.406, 6.384, 8.063], [3.714, 7.597, 7.967], [5.429, 12.208, 4.248], [6.102, 7.98, 0.369]], "Zr": [[6.31, 12.152, 10.846], [8.881, 10.782, 9.832], [1.594, 11.187, 5.96], [10.609, 2.929, 11.486], [3.288, 7.545, 4.947], [7.84, 7.29, 2.378], [0.591, 7.095, 0.209], [0.281, 10.855, 8.964], [7.478, 2.684, 0.031], [6.848, 12.065, 2.033], [9.868, 3.219, 4.273], [6.995, 4.529, 3.442], [5.005, 2.221, 2.588], [0.855, 8.616, 3.778], [6.403, 2.759, 8.641], [3.348, 2.94, 8.015], [8.215, 9.723, 0.448], [9.795, 12.336, 3.202], [1.11, 8.435, 6.964], [9.562, 2.848, 7.987], [3.122, 1.189, 5.29], [2.65, 11.896, 11.371], [0.192, 3.82, 1.835], [0.332, 5.501, 5.087], [0.106, 0.776, 1.399], [7.996, 10.914, 5.985], [7.825, 6.125, 8.582], [7.365, 1.503, 5.24], [10.726, 6.024, 10.278], [1.21, 1.755, 10.544], [10.657, 8.791, 2.579], [5.266, 5.591, 6.941], [5.151, 12.389, 7.029], [5.879, 8.266, 10.062], [0.231, 3.882, 8.672], [3.016, 11.811, 2.699], [4.557, 2.412, 11.402], [3.625, 10.202, 8.949], [5.181, 5.17, 10.446], [2.834, 4.545, 0.559], [3.293, 4.323, 4.449], [5.545, 8.883, 6.648], [0.049, 1.048, 7.291], [4.666, 6.523, 2.142], [0.06, 1.372, 4.359], [9.311, 0.231, 12.435], [1.058, 10.116, 0.982], [4.449, 9.995, 0.264], [8.35, 7.859, 5.465], [2.172, 6.492, 9.822], [10.224, 5.598, 6.758], [9.808, 4.951, 1.452], [11.139, 10.518, 5.528], [11.066, 9.334, 11.406], [10.443, 8.562, 8.073], [7.681, 5.968, 12.016], [5.718, 9.404, 3.362]]}}, "structure_relaxed_by_dft": {"cubic_cell_side_angstrom": 12.442, "positions_angstrom": {"Al": [[7.721, 4.181, 6.377], [7.791, 0.46, 8.006], [2.781, 1.602, 0.64], [3.388, 7.992, 11.858], [2.399, 5.551, 7.107], [12.394, 11.772, 11.471], [10.935, 0.587, 9.682], [11.74, 6.312, 2.673]], "Si": [[9.47, 5.947, 3.931], [8.492, 9.913, 3.478], [9.879, 7.309, 0.188], [2.448, 0.187, 8.077], [4.975, 0.4, 0.631], [5.788, 6.901, 4.448], [1.778, 6.019, 2.765], [11.242, 10.971, 1.09], [7.759, 8.797, 7.932], [11.623, 3.358, 6.209], [1.512, 3.223, 6.18], [8.632, 3.942, 10.202], [5.298, 3.091, 5.904], [1.43, 9.328, 10.921], [10.303, 11.607, 7.683], [12.396, 8.113, 9.542], [10.236, 2.207, 1.596], [2.213, 2.31, 2.864], [8.51, 1.406, 10.208], [11.156, 7.777, 5.205], [0.095, 11.215, 3.231], [7.975, 2.019, 2.731], [8.757, 8.025, 10.366], [9.992, 0.71, 5.758], [3.361, 9.259, 2.784], [3.857, 10.526, 5.036], [0.425, 4.503, 11.443], [5.574, 4.456, 0.958], [4.149, 0.715, 9.597], [2.592, 3.966, 10.39], [6.362, 10.669, 8.52], [12.37, 6.316, 8.001], [3.704, 7.555, 8.159], [5.466, 12.269, 4.323], [5.962, 7.703, 0.07]], "Zr": [[6.38, 12.192, 10.831], [8.806, 10.723, 9.748], [1.566, 11.181, 5.991], [10.732, 2.775, 11.446], [3.201, 7.444, 5.009], [7.636, 7.322, 2.282], [0.413, 7.065, 0.168], [0.275, 10.801, 8.842], [7.506, 2.544, 0.095], [6.979, 11.982, 2.158], [9.894, 3.237, 4.242], [6.99, 4.559, 3.558], [5.052, 2.27, 2.672], [0.868, 8.529, 3.673], [6.45, 2.848, 8.725], [3.39, 2.932, 8.063], [8.144, 9.566, 0.323], [9.876, 12.341, 3.119], [1.129, 8.401, 6.985], [9.647, 2.799, 7.958], [3.115, 1.206, 5.294], [2.841, 11.665, 11.619], [0.06, 3.82, 1.771], [0.383, 5.508, 5.125], [0.207, 0.805, 1.326], [8.011, 10.905, 6.07], [7.859, 6.046, 8.596], [7.397, 1.518, 5.313], [10.693, 5.949, 10.216], [1.355, 1.564, 10.484], [10.634, 8.785, 2.422], [5.312, 5.677, 6.926], [5.095, 0.007, 7.078], [5.947, 8.376, 9.978], [0.309, 3.846, 8.679], [3.103, 11.979, 2.701], [4.635, 2.588, 11.412], [3.58, 10.235, 9.049], [4.866, 5.56, 10.657], [2.775, 4.475, 0.67], [3.334, 4.391, 4.423], [5.389, 8.917, 6.693], [0.037, 1.041, 7.294], [4.358, 6.829, 2.06], [0.075, 1.357, 4.343], [9.426, 0.024, 12.32], [1.35, 9.924, 1.087], [4.953, 10.06, 0.667], [8.245, 7.819, 5.414], [1.965, 6.464, 9.882], [10.212, 5.598, 6.658], [9.698, 4.91, 1.405], [11.052, 10.479, 5.368], [10.975, 9.35, 11.353], [10.366, 8.542, 7.947], [7.637, 5.785, 11.829], [5.847, 9.524, 3.661]]}}, "run_times": ["tight r²SCAN relaxation in our DFT code, 6 runs (100 atoms): 16 to 31 s each on 16 vCPUs (AMD EPYC, Intel Xeon).", "r²SCAN relaxations in our DFT code at a strain of each sign, 27 runs (100 atoms): 31 to 164 s each on 16 vCPUs (AMD EPYC, Intel Xeon)."]}